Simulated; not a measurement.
{"formula": "Pd6PtCu", "space_group": "P4/mmm", "property": "plasma frequency and Fermi velocity", "method": {"name": "r²SCAN", "program": "The DFT code and BoltzTraP2 26.3.1", "known_error": "In our tests on 28 metals, its plasma frequencies missed the measured ones by 13% in the median and were mostly too high, most of all in the magnets Fe and FeSn, at 1.7 and 2.6 times the measured."}, "notes": ["BoltzTraP2 interpolated the bands from 15356 irreducible k-points. The sums over the Fermi surface are at 300 K, without spin–orbit coupling. The plasma frequency is Drude's, unscreened. All electrons are taken to have one mean free path λ, which isn't calculated. Correlations that make electrons heavier are left out.", "These are the figures of the magnetic order that is given, and can change much with that order.", "The remaining notes are on the crystal's structure and ground state.", "The magnetic orders were compared without spin–orbit coupling, which is strong on Pt, and can change which is lowest."], "caution": "The crystal's structure or ground state is in some doubt; see the notes after the results.", "structure": {"cell": {"a": 3.878, "c": 7.763}, "sites": [["Pd", "1a", 0, 0, 0], ["Pd", "1b", 0, 0, 0.5], ["Pd", "4i", 0, 0.5, 0.2563], ["Pt", "1c", 0.5, 0.5, 0], ["Cu", "1d", 0.5, 0.5, 0.5]], "relaxed_in": "r²SCAN", "starting_structure": "a calculated one from the Alexandria database"}, "values": {"plasma_frequency_eV": 5.03, "rms_fermi_velocity_1e5_m_per_s": 3.38, "resistivity_times_mean_free_path_1e-16_ohm_m2": 8.88, "lowest_plasma_frequency_eV": 4.28, "highest_plasma_frequency_eV": 5.37, "resistivity_times_mean_free_path_along_best_axis_1e-16_ohm_m2": 8.12, "resistivity_times_mean_free_path_along_worst_axis_1e-16_ohm_m2": 10.9, "spin_polarisation_of_current_percent": 11}, "ground_state": {"method": "r²SCAN", "program": "dft", "energy_above_hull_meV_per_atom": 17, "magnetic_order": "ferromagnetic"}, "notes_on_the_results": {"notes": ["The plasma frequency is 5.37 eV in the ab plane and 4.28 along c, with a root mean square of 5.03.", "The resistivity times λ is 8.12 × 10⁻¹⁶ Ω m² in the ab plane and 10.9 along c, with a harmonic mean of 8.88.", "The mean plasma frequency is 3.76 eV for the majority spin and 3.35 eV for the minority spin, which add in squares. In these sums the two spins have 0.29 and 0.95 states per eV and atom, with root-mean-square velocities of 5.24 and 2.57 × 10⁵ m/s. With one relaxation time, the current's spin polarisation is 11%, in favour of the majority spin.", "The remaining notes are on the crystal's structure and ground state.", "The crystal lies 17 meV per atom above another structure of this formula, one from OQMD in space group Fm-3m.", "DFT often gives a metal weak moments that the real one lacks, so this one's may not be real.", "Spin–orbit coupling takes the ground state's largest spin moment from 0.35 to 0.24 μB."]}, "run_times": {"this_property": ["r²SCAN single point with band energies, 66 runs (8 atoms, 810 k-points, spin-polarised): from 14 s (bands at 469 k-points) to 37 s (bands at 320 k-points) on 16 vCPUs, summing to 26 min.", "BoltzTraP2, band interpolation and Boltzmann transport, 5 runs (8 atoms, 23 bands): from 19 s (72 irreducible k-points) to 88 s (2,754 irreducible k-points) on 4 vCPUs (Intel Xeon), summing to 3.3 min.", "BoltzTraP2, band interpolation and Boltzmann transport, 2 runs (8 atoms, 23 bands): 5.5 min (7,500 irreducible k-points) and 28 min (15,356 irreducible k-points) on 32 vCPUs (AMD EPYC).", "Together these used 25 vCPU-hours."]}}